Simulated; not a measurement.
{"material": "amorphous SiO₂/largely crystalline HfO₂ with an oxide layer of 50% Be and 50% P", "family": "dipole layers between amorphous silica and largely crystalline hafnia", "design": {"dopant": "Be", "codopant": "P", "share": 50}, "added_cations_1e14_per_cm2": {"Be": 3.63, "P": 3.63}, "method": "Learned potentials made this structure. NEP89 quenched the two films, and PET-MAD relaxed them, and then, with every mass set to 25 u, melted the middle of the stack at 5000 K, held it at 3200 K for 4.5 ps, cooled it to 1400 K in 9 ps and then to 100 K, and relaxed it. r²SCAN at 500 eV (PAW, Γ point, dipole correction) then relaxed it for up to 12 steps, towards 0.12 eV/Å. Atoms tagged 0 stayed where the potentials put them, and those tagged 2 moved as one body. The undoped stacks' and crystalline oxides' values were calculated beforehand in the DFT code, with the same PAW files. A threshold shift is the vacuum step of a blank, which is the same stack with a layer of HfO₂, less this stack's. In trials with P alone, no chain of bonds joined the silica to the hafnia in 3 of 16 cells. The shift of such a cell is that of two separate faces with the oxide between them, and not of a bonded gate stack.", "check_against_measurements": "This method missed its check: for six elements, differences between mean shifts were 0.32 V off, where 0.25 was allowed and predicting no change gives 0.44. That supports a large change's direction, and not its size. The other quantities are unchecked. No measured shift was compared for Be. No measured shift was compared for P.", "limits": "There is no silicon channel, gate metal or fixed charge, and the layer was put at the interface by hand. The potentials have no explicit long-range electrostatics. PET-MAD's energies favour large dipoles more than r²SCAN's do, so it probably exaggerates differences between layers. The slab's free faces can set its gap. The melt's height is fixed by an assumed volume for each oxide, which the added thickness mostly repeats.", "note": "This is one small glass. Its step scatters from glass to glass by 0.6 to 1.2 V, depending on the layer, so only the mean of many is a prediction. A state's shares are as the DFT code divides it among the atoms, and another division would give other shares.", "zero_of_the_shifts": "The blank only adds HfO₂ to HfO₂, which should shift nothing, yet its vacuum step lies 0.26 ± 0.05 V from that of the stack with no layer, for an unknown cause. So the zero of these shifts is unsure by about that much, and those from the blank were mostly more negative than the measured ones. This layer's mean shift is negative from the blank and positive from the stack with no layer, so the calculation doesn't show which way it moves a threshold.", "threshold_shift_of_all_cells_V": {"mean": -0.254, "standard_error": 0.106, "cells": 126, "mean_from_the_stack_with_no_layer": 0.026}, "r2SCAN": {"vacuum_step_hafnia_less_silica_eV": -0.744, "slab_gap_eV": 3.805, "highest_filled_state_shares": {"Si": 0.0, "O": 0.95, "Hf": 0.03, "P": 0.01, "Be": 0.01}, "lowest_empty_state_shares": {"Si": 0.39, "O": 0.6, "Hf": 0.0, "P": 0.0, "Be": 0.01}, "threshold_shift_V": -1.035, "largest_force_left_eV_per_angstrom": 0.103, "dopants": {"Be": {"effective_coordination_number": 2.92, "oxygen_bond_angstrom": 1.538, "share_of_its_oxygens_on_Si": 0.45, "share_of_its_oxygens_on_Hf": 0.09}, "P": {"effective_coordination_number": 3.93, "oxygen_bond_angstrom": 1.534, "share_of_its_oxygens_on_Si": 0.25, "share_of_its_oxygens_on_Hf": 0.44}}, "Si_O_Si_bridges": 42, "oxygens_on_one_Si": 11, "O_O_bonds": 0}, "structure_from_the_learned_potentials": {"cell_angstrom": [10.5, 10.5, 29.0], "elements": "Si O O Si O O O O O O O O O O Si O O O O Si O Si O Si O O O Si O O Si O Si Si O O O O O Si O O Si Si Si Si Si O O O O O O Si Si O O O Si Si Si Si O O O O O O Si Si O O O O O Hf O O Hf Hf O O O Hf Hf O Hf O Hf O O Hf O O O O O O O O O O Hf Hf O Hf O Hf Hf Hf O O Hf O O O O O O O O Hf O O O O O O Hf O O Hf O Hf Hf O Hf O Hf Hf Hf O O O P O O O O Be P Be O P O P O O O O O O Be Be O O", "tags": "0110000011001011011111110101001001100110111010111110011011000011000001101222211212122212221112222212212111211111211122111211212112221111222121221111111111111111111111", "positions_angstrom": [[5.218, 5.362, 8.057], [4.664, 7.752, 11.929], [7.938, 4.641, 9.748], [4.324, 3.213, 6.168], [1.137, 1.319, 5.984], [6.629, 0.207, 6.186], [0.399, 10.289, 8.138], [4.559, 6.758, 7.498], [1.933, 3.021, 10.611], [2.949, 1.86, 12.587], [2.836, 3.386, 5.526], [2.194, 7.564, 6.714], [1.038, 8.148, 9.798], [7.838, 1.337, 8.304], [1.402, 3.698, 9.247], [10.116, 6.072, 10.197], [4.456, 1.588, 6.297], [5.76, 8.713, 9.854], [6.976, 6.62, 11.168], [0.178, 0.134, 13.23], [5.383, 5.369, 9.636], [4.523, 9.7, 9.493], [4.041, 0.045, 10.806], [9.676, 0.098, 16.037], [0.028, 6.51, 5.566], [0.547, 1.224, 12.11], [10.154, 7.907, 7.719], [1.197, 6.551, 10.188], [5.563, 3.87, 5.292], [4.366, 4.037, 7.591], [1.521, 2.559, 12.142], [4.326, 9.26, 6.345], [7.028, 4.199, 5.994], [9.424, 4.947, 9.218], [9.081, 9.154, 9.888], [3.38, 8.829, 8.71], [7.637, 2.713, 6.202], [1.816, 5.319, 9.229], [9.978, 0.721, 14.546], [1.472, 2.885, 6.262], [6.188, 10.361, 17.612], [7.193, 9.01, 11.922], [6.118, 7.966, 11.266], [0.607, 7.782, 6.396], [3.427, 6.842, 12.522], [0.201, 0.11, 6.517], [8.532, 9.688, 11.327], [6.296, 4.084, 11.762], [3.922, 10.047, 13.426], [10.463, 9.254, 16.34], [5.461, 1.523, 12.629], [1.792, 2.91, 7.854], [9.182, 0.542, 6.205], [6.658, 5.127, 10.639], [7.243, 1.38, 9.745], [9.522, 5.233, 7.615], [5.989, 2.174, 10.133], [0.847, 3.613, 13.102], [10.381, 8.952, 8.951], [7.81, 1.194, 6.702], [5.103, 0.162, 6.738], [3.623, 8.076, 7.284], [10.278, 3.578, 9.378], [8.082, 0.735, 10.918], [5.194, 0.178, 8.346], [0.514, 9.245, 5.681], [6.644, 5.122, 7.289], [0.252, 3.848, 5.789], [9.777, 5.136, 6.028], [4.045, 0.732, 12.304], [2.19, 6.624, 11.474], [8.309, 4.967, 5.306], [2.093, 2.366, 18.047], [5.492, 8.534, 21.883], [5.493, 5.815, 21.699], [1.995, 7.07, 23.281], [1.994, 5.816, 21.699], [9.975, 1.31, 17.09], [9.076, 5.873, 19.526], [5.49, 1.814, 23.272], [7.032, 4.721, 19.813], [3.74, 0.521, 23.637], [4.039, 9.898, 19.635], [7.241, 9.652, 22.169], [0.242, 4.407, 22.186], [1.989, 3.29, 21.89], [3.503, 8.53, 17.976], [7.238, 2.962, 23.706], [8.988, 1.814, 23.275], [8.991, 3.293, 21.894], [8.946, 9.855, 18.368], [3.695, 3.337, 18.672], [0.167, 1.955, 19.598], [7.241, 8.216, 23.703], [1.985, 0.566, 21.686], [8.996, 5.821, 21.705], [8.988, 0.568, 21.686], [1.994, 8.536, 21.882], [3.972, 6.958, 16.542], [0.239, 2.961, 23.708], [5.49, 0.564, 21.685], [5.321, 2.399, 18.149], [3.741, 4.404, 22.179], [1.906, 0.842, 19.558], [0.178, 7.206, 19.866], [5.484, 6.299, 19.652], [3.743, 8.218, 23.702], [1.883, 6.123, 19.576], [7.103, 3.551, 18.033], [0.194, 3.088, 17.554], [9.068, 4.17, 18.266], [3.704, 4.726, 20.104], [5.492, 7.068, 23.282], [7.091, 9.928, 20.088], [3.632, 7.235, 19.665], [3.696, 1.881, 20.047], [7.238, 0.52, 23.642], [3.745, 5.773, 23.654], [7.463, 1.908, 16.809], [7.324, 7.179, 20.005], [2.851, 7.809, 13.748], [3.742, 9.653, 22.165], [8.94, 7.279, 18.033], [1.949, 9.925, 18.164], [7.242, 5.773, 23.659], [8.906, 4.468, 14.18], [8.992, 8.539, 21.891], [0.297, 9.926, 20.079], [9.045, 0.844, 19.653], [5.492, 3.289, 21.887], [0.25, 5.774, 23.662], [1.988, 1.814, 23.274], [7.412, 1.978, 19.495], [5.52, 0.82, 19.557], [7.4, 8.557, 18.554], [6.498, 5.36, 14.161], [0.243, 9.655, 22.167], [0.237, 0.52, 23.642], [8.994, 7.071, 23.287], [0.205, 8.682, 18.306], [7.241, 4.407, 22.184], [1.791, 7.413, 17.954], [3.739, 2.962, 23.703], [0.246, 8.217, 23.701], [4.02, 5.489, 16.792], [6.977, 2.914, 14.243], [0.368, 3.739, 15.803], [3.981, 5.509, 13.12], [5.854, 0.733, 15.249], [10.417, 3.923, 14.34], [7.484, 4.308, 14.692], [4.97, 5.175, 14.203], [2.761, 4.975, 17.597], [6.842, 0.602, 16.399], [8.03, 10.2, 15.924], [2.86, 9.26, 14.28], [5.161, 5.077, 17.892], [1.505, 9.841, 13.775], [0.416, 4.712, 19.927], [7.369, 4.412, 16.233], [4.298, 4.647, 15.574], [9.667, 9.625, 12.452], [6.094, 1.735, 14.096], [5.882, 2.685, 11.606], [5.564, 7.854, 18.248], [3.147, 9.355, 15.732]]}, "structure_after_r2SCAN": {"cell_angstrom": [10.5, 10.5, 29.0], "elements": "Si O O Si O O O O O O O O O O Si O O O O Si O Si O Si O O O Si O O Si O Si Si O O O O O Si O O Si Si Si Si Si O O O O O O Si Si O O O Si Si Si Si O O O O O O Si Si O O O O O Hf O O Hf Hf O O O Hf Hf O Hf O Hf O O Hf O O O O O O O O O O Hf Hf O Hf O Hf Hf Hf O O Hf O O O O O O O O Hf O O O O O O Hf O O Hf O Hf Hf O Hf O Hf Hf Hf O O O P O O O O Be P Be O P O P O O O O O O Be Be O O", "tags": "0110000011001011011111110101001001100110111010111110011011000011000001101222211212122212221112222212212111211111211122111211212112221111222121221111111111111111111111", "positions_angstrom": [[5.218, 5.362, 8.057], [4.675, 7.725, 11.822], [7.934, 4.623, 9.717], [4.324, 3.213, 6.168], [1.137, 1.319, 5.984], [6.629, 0.207, 6.186], [0.399, 10.289, 8.138], [4.559, 6.758, 7.498], [1.992, 3.036, 10.566], [2.958, 1.832, 12.559], [2.836, 3.386, 5.526], [2.194, 7.564, 6.714], [1.034, 8.149, 9.789], [7.838, 1.337, 8.304], [1.409, 3.71, 9.229], [10.108, 6.069, 10.181], [4.456, 1.588, 6.297], [5.803, 8.735, 9.814], [7.019, 6.628, 11.113], [0.243, 0.142, 13.141], [5.382, 5.393, 9.628], [4.535, 9.69, 9.471], [4.016, 0.051, 10.741], [9.773, 0.053, 15.895], [0.028, 6.51, 5.566], [0.591, 1.199, 11.979], [10.154, 7.907, 7.719], [1.185, 6.546, 10.146], [5.563, 3.87, 5.292], [4.366, 4.037, 7.591], [1.551, 2.543, 12.078], [4.326, 9.26, 6.345], [7.028, 4.199, 5.994], [9.424, 4.934, 9.214], [9.076, 9.159, 9.878], [3.38, 8.829, 8.71], [7.637, 2.713, 6.202], [1.788, 5.334, 9.158], [10.129, 0.795, 14.464], [1.472, 2.885, 6.262], [6.294, 10.189, 17.264], [7.196, 9.002, 11.914], [6.146, 7.964, 11.218], [0.607, 7.782, 6.396], [3.455, 6.794, 12.412], [0.201, 0.11, 6.517], [8.528, 9.694, 11.322], [6.271, 4.088, 11.711], [3.978, 9.993, 13.298], [10.607, 9.207, 16.05], [5.457, 1.528, 12.492], [1.792, 2.91, 7.854], [9.182, 0.542, 6.205], [6.668, 5.135, 10.61], [7.235, 1.393, 9.733], [9.522, 5.233, 7.615], [5.978, 2.216, 10.04], [0.88, 3.594, 13.03], [10.381, 8.952, 8.951], [7.81, 1.194, 6.702], [5.103, 0.162, 6.738], [3.623, 8.076, 7.284], [10.287, 3.573, 9.382], [8.044, 0.733, 10.914], [5.194, 0.178, 8.346], [0.514, 9.245, 5.681], [6.644, 5.122, 7.289], [0.252, 3.848, 5.789], [9.777, 5.136, 6.028], [4.051, 0.722, 12.232], [2.2, 6.585, 11.397], [8.309, 4.967, 5.306], [2.181, 2.144, 17.735], [5.577, 8.322, 21.517], [5.578, 5.603, 21.332], [2.08, 6.857, 22.914], [2.079, 5.604, 21.332], [10.008, 1.208, 17.047], [9.15, 5.735, 19.157], [5.575, 1.602, 22.906], [7.044, 4.518, 19.52], [3.825, 0.309, 23.27], [4.137, 9.711, 19.289], [7.326, 9.44, 21.803], [0.327, 4.194, 21.82], [2.074, 3.077, 21.524], [3.597, 8.358, 17.641], [7.323, 2.749, 23.34], [9.074, 1.602, 22.908], [9.076, 3.08, 21.527], [9.022, 9.652, 17.994], [3.773, 3.129, 18.34], [0.29, 1.788, 19.426], [7.326, 8.004, 23.336], [2.07, 0.353, 21.319], [9.081, 5.608, 21.338], [9.073, 0.355, 21.319], [2.079, 8.324, 21.516], [4.047, 6.749, 16.182], [0.324, 2.748, 23.341], [5.575, 0.351, 21.318], [5.388, 2.191, 17.805], [3.826, 4.192, 21.812], [2.005, 0.662, 19.231], [0.273, 6.983, 19.538], [5.563, 6.116, 19.312], [3.828, 8.005, 23.335], [2.009, 5.945, 19.196], [7.144, 3.372, 17.762], [0.315, 3.058, 17.482], [9.063, 3.986, 18.054], [3.794, 4.545, 19.749], [5.577, 6.856, 22.915], [7.178, 9.71, 19.72], [3.726, 7.064, 19.33], [3.798, 1.705, 19.733], [7.323, 0.307, 23.275], [3.83, 5.56, 23.287], [7.556, 1.776, 16.498], [7.43, 6.978, 19.618], [2.864, 7.759, 13.619], [3.828, 9.44, 21.799], [9.045, 7.097, 17.658], [2.041, 9.72, 17.879], [7.328, 5.56, 23.293], [8.965, 4.459, 13.989], [9.078, 8.326, 21.525], [0.347, 9.729, 19.708], [9.166, 0.672, 19.26], [5.577, 3.076, 21.521], [0.335, 5.561, 23.296], [2.073, 1.602, 22.907], [7.485, 1.77, 19.18], [5.623, 0.631, 19.221], [7.476, 8.37, 18.174], [6.564, 5.354, 13.999], [0.328, 9.442, 21.801], [0.322, 0.307, 23.276], [9.08, 6.859, 22.921], [0.301, 8.49, 17.965], [7.326, 4.194, 21.818], [1.882, 7.231, 17.59], [3.824, 2.75, 23.336], [0.332, 8.005, 23.334], [4.087, 5.29, 16.473], [7.033, 2.9, 14.038], [0.367, 3.704, 15.717], [4.03, 5.45, 12.951], [5.973, 0.606, 14.932], [10.443, 3.904, 14.255], [7.548, 4.283, 14.501], [5.047, 5.065, 13.986], [2.83, 4.791, 17.275], [6.956, 0.465, 16.082], [8.162, 10.096, 15.605], [2.908, 9.208, 14.13], [5.223, 4.891, 17.571], [1.57, 9.812, 13.632], [0.62, 4.457, 19.317], [7.447, 4.353, 16.036], [4.374, 4.409, 15.284], [9.675, 9.642, 12.429], [6.172, 1.709, 13.898], [5.836, 2.706, 11.502], [5.644, 7.668, 17.888], [3.247, 9.276, 15.571]]}, "run_times": ["melt and quench of 2 cells with the learned potential PET-MAD, 64 runs (166 atoms): 2,256 to 5,092 s each on 4 vCPUs (AMD EPYC, Intel Xeon).", "r²SCAN relaxation, 126 runs (166 atoms): 120 to 810 s each on 16 vCPUs (AMD EPYC, Intel Xeon).", "HSE06 single point, 4 runs (166 atoms): 592 to 668 s each on 16 vCPUs (AMD EPYC, Intel Xeon)."]}